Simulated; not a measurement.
{"formula": "Y3InO6", "space_group": "R-3", "property": "elastic stiffness", "method": {"name": "r²SCAN, from the stresses under strains of about 1% with the atoms relaxed, at 0 K", "program": "dft", "known_error": "In our tests of r²SCAN on semiconductors and insulators without moments, the bulk modulus was typically 6% from the measured one (167 crystals), and the shear modulus 4%, mostly too high (57)."}, "notes": ["The constants are the independent ones, in Voigt's notation, with x along a and y in the plane of a and b.", "The first three moduli are a polycrystal's, as Hill's means of Reuss's and Voigt's bounds, and they give the sound speeds and the Debye temperature. The hydrostatic bulk modulus is a single crystal's, in the limit of zero pressure. The minimum conductivity is Cahill's estimate of what vibrations alone would carry in the same solid fully disordered, at high temperature, and isn't the crystal's.", "An elastically stable crystal can still have unstable vibrations.", "The remaining notes are on the crystal's structure and ground state.", "The gap in r²SCAN is typically 20 to 30% too narrow, by our tests."], "caution": "The crystal's structure or ground state is in some doubt; see the notes after the results.", "values": {"bulk_modulus_GPa": 153, "shear_modulus_GPa": 61.6, "young_modulus_GPa": 163, "poisson_ratio": 0.32, "elastically_stable": true, "elastic_constants_GPa": {"C11": 251, "C12": 98.8, "C13": 120, "C33": 200, "C44": 59.6, "C14": -2.8, "C15": 7.1}, "density_g_per_cm3": 5.48, "hydrostatic_bulk_modulus_GPa": 152, "bulk_modulus_bounds_GPa": [152, 153], "shear_modulus_bounds_GPa": [60.1, 63.1], "universal_anisotropy_index": 0.25, "bulk_over_shear_modulus": 2.48, "young_moduli_along_x_y_z_GPa": [173, 173, 117], "linear_compressibilities_along_x_y_z_per_TPa": [1.95, 1.95, 2.67], "longitudinal_sound_speed_km_per_s": 6.55, "transverse_sound_speed_km_per_s": 3.35, "mean_sound_speed_km_per_s": 3.76, "debye_temperature_K": 459, "minimum_lattice_thermal_conductivity_W_per_m_K": 1.2}, "structure": {"cell": {"a": 9.52, "c": 11.063}, "sites": [["Y", "18f", 0.0407, 0.2665, 0.2065], ["In", "3a", 0, 0, 0], ["In", "3b", 0, 0, 0.5], ["O", "18f", 0.0267, 0.2136, 0.4028], ["O", "18f", 0.028, 0.1872, 0.8752]], "relaxed_in": "r²SCAN", "starting_structure": "a calculated one from the Alexandria database"}, "ground_state": {"method": "r²SCAN", "program": "dft", "energy_above_hull_meV_per_atom": 9, "magnetic_order": "none"}, "notes_on_the_results": {"notes": ["The remaining notes are on the crystal's structure and ground state.", "Learned potentials relaxed some other structures of this formula and put them higher, and DFT didn't calculate them, so one may still be lower."]}, "run_times": {"this_property": ["r²SCAN relaxation in a fixed cell for the elastic constants, 3 runs (20 atoms, 81 k-points): from 4 s (4 steps) to 4 s (5 steps) on one H100 GPU, summing to 11 s.", "r²SCAN relaxation in a fixed cell for the elastic constants, 2 runs (20 atoms, 81 k-points): 5 s (2 steps) and 28 s (4 steps) on 16 vCPUs.", "Together these used 8.8 vCPU-minutes and 11 s of an H100."]}}